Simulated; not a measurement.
{"step": "NiCp(NO)* → Ni(Cp)* + NO*", "covered_by": "Ni*, 24 in the cell, or 22.9 a nm²", "abbreviations": {"Cp": "cyclopentadienyl, C5H5"}, "face": "δ-Ni₂Si(100)", "about": "Part of a network of reactions for the thermal atomic layer deposition of Ni2Si on itself. The slab was cut from the crystal at rev-vdW-DF2's lattice (a = 5.016, b = 3.715, c = 7.040 Å), and is 6.9 Å thick, with its lowest 44% of atoms held and Ni outermost. In rev-vdW-DF2 it had the lowest surface energy, by only 1 to 3%, of 57 endings of 9 low-index faces that aren't polar, each in its smallest cell, at chemical potentials midway between those of the film's equilibria with its two neighbouring solids. In rev-vdW-DF2's tests of this slab with Cl, CO and an adatom, a finer k-mesh than the energies' moved an energy of adsorption by up to 0.007 eV (0.5%), a wider cell (where the site was the same) by 0.009 eV (0.7%), and more held layers by 0.07 eV (5.0%), where the percentages are of those energies' mean size. The film is taken to be this form of the crystal, though it may grow in another, or be amorphous.", "method": "Plane-wave PAW DFT in our DFT code. rev-vdW-DF2 made the structures and vibrations, from starts that learned potentials proposed, and r²SCAN+rVV10, optB88-vdW and RPBE are single points on those structures. optB88-vdW is close kin to rev-vdW-DF2, so their agreement shows little. RPBE has no dispersion, so it binds large fragments too weakly, to the slab and to each other. A star marks what is adsorbed. Energies are electronic, with no zero-point energy unless they say so. PET-MAD ran with D3 dispersion. The slab is Ni48Si24, with its lowest 32 atoms held, in a cell of 1.05 nm² by 25 Å, with a dipole correction. Its k-mesh is 2×2 shifted for structures and 3×3 for energies, which are extrapolated from a Gaussian smearing of 0.2 eV. Each energy had a search for lower electronic states. rev-vdW-DF2's also tested for a magnet, and the other methods have spin only where it found one. In a bond or a structure the slab's atoms are marked (s) and the layer's (l), and z is from the slab's highest atom under the layer alone. Atoms count as bonded within 1.22 times the sum of their covalent radii plus 0.1 Å, and hollows of different stacking aren't told apart. Wavenumbers are with the slab held still, so by the reduced mass the stretch of a bond to one of its atoms is too low, by up to about half where that atom is much the lighter. The layer is held still too, so the stretch of a heavy atom's bond to one of its light atoms can be several times too low. The layer serves as the surface. Its atoms stay near their places in the lowest arrangement found in which all touch the slab, and none of the slab's moves by over about 1.8 Å. Each energy is taken against that layer alone. Whatever the equation names is added to the whole layer. Whether such a layer would form, or last at a process's temperature, isn't tested here. Each reactant and product is at its lowest found, in a cell of its own with the whole layer. But NiCp(NO)* was sought by landing the free molecule, so a lower form may lie behind a barrier. A path may pass through such a form, and the values still count from the given one.", "the_layer_alone_in_rev-vdW-DF2": {"copies_by_their_bonds": {"Ni to 1 Ni": 8, "Ni to 3 Ni and 2 Si": 4, "Ni to 3 Ni": 4, "Ni to 1 Ni and 1 Si": 4, "Ni to 4 Ni and 1 Si": 4}, "contacts_of_bonding_length_between_copies": {"Ni–Ni": 72}}, "search": "The learned potential PET-MAD began 18 scans and 40 guesses with the bonds half made, and refined the lowest. DFT tried 3 of its lowest paths, and a lower one may exist. Moves between sites are taken to be faster than the step.", "known_errors": ["Against 15 barriers of small molecules on Ru, Rh, Ir and NiAl, derived from measurements (three are those of functionals that match molecular beams, one of them RPBE), the mean absolute error was 0.41 eV (46% of the mean size) in rev-vdW-DF2, 0.50 (55%) in r²SCAN+rVV10, 0.35 (39%) in optB88-vdW and 0.16 (18%) in RPBE. On average rev-vdW-DF2 put the 7 from the gas 0.56 eV (77%) too low, the 5 splittings on the surface 0.29 eV (31%) too low and the 3 recombinations 0.28 eV (22%) too high. In rev-vdW-DF2, 29 differences between them of over 0.2 eV (0.87 on average) were 58% off, and 86% had the right sign. So rev-vdW-DF2 missed our pass mark (0.2 eV and 25%, with differences under 50% off and 85% right in sign). RPBE met it. Trends between faces are barely tested. No measured case had a halogen, a precursor or a large ligand, or was on Mo or a silicide.", "In all 26 whole reactions that were checked against tabulated enthalpies (of metal halides, carbonyls and RuO₄), all four methods put the way from the gaseous precursor to the film too far uphill, by a mean 1.6 to 1.9 eV a molecule (47% to 57% of the mean size). Their spread doesn't show this error, and how it's shared among the steps is unknown.", "That check is of clean faces. Among spectators only two values were checked, water's binding among O on Ru and CO's barrier to burning among O on Rh (with 0.44 of a layer, against the measured 0.5), and the mean absolute error was 0.18 eV (20% of the mean size) in rev-vdW-DF2, 0.33 (37%) in r²SCAN+rVV10, 0.18 (21%) in optB88-vdW and 0.27 (30%) in RPBE. These are too few for a pass.", "A lower arrangement may exist. A fragment that is no step's reactant has seldom had such a start.", "Of 161 random states and tops on covered faces, a search twice as long from another seed found one lower by over 0.1 eV for 29 (18%), by 1.12 eV at most, and only a higher one for 25. It found one for 1 of the 2 that had none.", "In 14 random cases with no spin in the narrower cells, VASP's r²SCAN+rVV10 gave the saddles' heights over their two ends within 0.008 eV of this program's on average (1.0% of their mean size), and 0.04 eV at worst."], "outcome": "On the lowest proposed path DFT couldn't converge this step's saddle, so the barrier is only an estimate, which may be too high or too low. The top is no stationary point: DFT relaxed it with its reacting coordinates held where PET-MAD's path was highest, and with springs on any other bond within the adsorbate that was about to part. ", "top_above_the_reactants_eV": {"clean": {"rev-vdW-DF2": 0.61, "r²SCAN+rVV10": 0.67, "optB88-vdW": 0.6, "RPBE": 0.44}}, "top_above_the_free_molecule_eV": {"clean": {"rev-vdW-DF2": -2.33, "r²SCAN+rVV10": -2.6, "optB88-vdW": -2.27, "RPBE": -0.9}}, "in_rev-vdW-DF2": {"apart": {"NiCp(NO)*": "Ni to 5 Ni; C to 1 Ni (×2); C to 2 Ni; N to 2 Ni"}, "at_the_top": {"bonds_to_the_slab_Å": {"Ni1–Ni(l)": [2.38, 2.38, 2.38, 2.38, 2.4, 2.43], "C2–Ni(l)": [2.12], "C4–Ni(l)": [1.99], "C6–Ni(l)": [1.99], "C8–Ni(l)": [2.13], "N12–Ni(l)": [1.78, 1.81, 2.27], "O13–Ni(l)": [1.94]}, "own_bonds_Å": {"C2–C4": 1.46, "C4–C6": 1.48, "C6–C8": 1.46, "Ni1–C10": 1.92, "C2–C10": 1.46, "C8–C10": 1.46, "N12–O13": 1.27}, "bader_charge_e": -0.97, "bader_charges_e": {"Ni1": 0.15, "C2": -0.12, "C4": -0.15, "C6": -0.15, "C8": -0.12, "C10": -0.13, "N12": -0.25, "O13": -0.51}, "work_function_eV": {"the_layer_alone": 4.95, "with_it": 4.37}, "moment_of_the_cell_μB": {"the_layer_alone": 10.81, "with_it": 6.17}, "wavenumbers_cm-1": "170i 66 83 161 163 178 183 193 261 280 293 367 380 499 502 577 635 701 717 748 752 832 835 897 909 969 976 1003 1164 1199 1221 1257 1296 1312 2772 2786 3032 3069 3071"}}, "doubts": ["Some of these results are doubtful; see the notes after them."], "notes_on_the_results": {"doubts": ["NiCp(NO)* has a moment in r²SCAN+rVV10 that differs from rev-vdW-DF2's by over 2 μB, so that energy may include the slab's own magnetism.", "NiCp(NO)* on the clean face has a ring that lies on the slab, and holds its Ni by only one carbon, so it's well on the way to splitting.", "The top has a moment in r²SCAN+rVV10 that differs from rev-vdW-DF2's by over 2 μB, so that energy may include the slab's own magnetism.", "The top had the program's warning on its electronic state: unconfirmed state.", "The layer alone has a moment in r²SCAN+rVV10 that differs from rev-vdW-DF2's by over 2 μB, so that energy may include the slab's own magnetism."]}, "run_times": ["a search for a fragment's layers with the learned potential PET-MAD (97 atoms): 2,556 s on 16 vCPUs (AMD EPYC).", "anneals by molecular dynamics, and relaxations with a learned potential, and not DFT (96 atoms): 114 s on one shared H100.", "relaxations with a learned potential, and not DFT (96 atoms): 1 s on one shared H100.", "rev-vdW-DF2 relaxation of a slab in our DFT code, 5 runs (96 atoms): 242 to 662 s each on 16 vCPUs (AMD EPYC, Intel Xeon).", "rev-vdW-DF2 single point on a slab in our DFT code, with a search for lower electronic states, 3 runs (96 atoms): 377 to 910 s each on 16 vCPUs (AMD EPYC, Intel Xeon).", "a search for a fragment's poses with the learned potential PET-MAD (109 atoms): 1,272 s on 16 vCPUs (Intel Xeon).", "a search for a step's saddles with the learned potential PET-MAD (109 atoms): 1,125 s on 16 vCPUs (AMD EPYC).", "rev-vdW-DF2 search for a saddle and its ends in our DFT code, with the learned potential PET-MAD choosing the steps (109 atoms): 11,549 s on 16 vCPUs (Intel Xeon).", "r²SCAN+rVV10 single point on a slab in our DFT code, with a search for lower electronic states (96 atoms): 1,243 s on 16 vCPUs (Intel Xeon).", "optB88-vdW single point on a slab in our DFT code, with a search for lower electronic states (96 atoms): 943 s on 16 vCPUs (Intel Xeon).", "RPBE single point on a slab in our DFT code, with a search for lower electronic states (96 atoms): 274 s on 16 vCPUs (AMD EPYC).", "rev-vdW-DF2 single point on a slab in our DFT code, with a search for lower electronic states (109 atoms): 709 s on 32 vCPUs (Intel Xeon).", "r²SCAN+rVV10 single point on a slab in our DFT code, with a search for lower electronic states (109 atoms): 1,101 s on 32 vCPUs (AMD EPYC).", "optB88-vdW single point on a slab in our DFT code, with a search for lower electronic states (109 atoms): 323 s on 32 vCPUs (Intel Xeon).", "RPBE single point on a slab in our DFT code, with a search for lower electronic states (109 atoms): 153 s on 32 vCPUs (AMD EPYC).", "rev-vdW-DF2 force constants of an adsorbate by finite differences in our DFT code, 3 runs (109 atoms): 1,306 to 3,554 s each on 16 vCPUs (Intel Xeon)."]}